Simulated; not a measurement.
{"formula": "TiCo2", "space_group": "Fd-3m", "property": "Bader charges", "method": {"name": "r²SCAN, with Bader's analysis of the density", "program": "our DFT code", "known_error": "In our tests on over 100 crystals, our DFT code's and VASP's mean charges of an element differed by 0.01 e in the median, and by about 0.3 e at most, in perchlorates, where our DFT code's match a calculation with all the electrons."}, "notes": ["A Bader charge is not an oxidation state: in a salt it's usually smaller, and in an alloy it also counts how the atoms share the space.", "Our own script averages the atoms' charges, and gives any maximum of the density on a bond between two like atoms of a non-metal or metalloid to those atoms.", "Electrons between the atoms, as in an electride, count as an atom's unless the density has a maximum there.", "The remaining notes are on the crystal's structure and ground state.", "r²SCAN puts the magnetic metals Cr, Fe and Co too low in energy beside many of their compounds, so one that has been made can seem unstable, most of all where that element is among its competing phases.", "r²SCAN can give a metal moments that are too large, or that the real one lacks, and can choose the wrong order."], "values": {"mean_charges_e": {"Ti": 1.35, "Co": -0.67}, "mean_basin_volumes_Å3": {"Ti": 10.3, "Co": 13.5}}, "structure": {"origin_choice": 2, "cell": {"a": 6.687}, "sites": [["Ti", "8a", 0.125, 0.125, 0.125], ["Co", "16d", 0.5, 0.5, 0.5]], "relaxed_in": "r²SCAN", "starting_structure": "a measured one from the Crystallography Open Database"}, "ground_state": {"method": "r²SCAN", "program": "our DFT code", "energy_above_hull_meV_per_atom": 48, "magnetic_order": "ferrimagnetic"}, "run_times": {"this_property": ["Our DFT code, r²SCAN single point with Bader charges (6 atoms, 11×11×11 k-mesh, spin-polarised): 51 s on 4 vCPUs (Intel Xeon)."]}}